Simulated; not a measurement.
{"formula": "V2O3F", "space_group": "Cmcm", "property": "a calculation that gave no result", "of": {"calculation": "magnetocrystalline anisotropy", "settings": {"functional": "r2SCAN", "self-consistent": false}}, "method": {"name": "magnetocrystalline anisotropy, for the crystal as relaxed in r²SCAN+U (U = 1 eV on V)", "program": "dft"}, "notes": ["The remaining notes are on the crystal's structure and ground state.", "In our tests on oxides, the gap in r²SCAN with a U missed measured ones by 0.5 eV on average, and was about as often too wide as too narrow.", "r²SCAN+U can choose the wrong magnetic order, or give one to a crystal that really has none."], "structure": {"cell": {"a": 6.283, "b": 6.788, "c": 11.882}, "sites": [["V", "4a", 0, 0, 0], ["V", "4c", 0, 0.0049, 0.25], ["V", "8f", 0, 0.4526, 0.1249], ["O", "8e", 0.3062, 0, 0], ["O", "8f", 0, 0.196, 0.1257], ["O", "8g", 0.1939, 0.4972, 0.25], ["F", "8f", 0, 0.1978, 0.624]], "relaxed_in": "r²SCAN+U (U = 1 eV on V)", "starting_structure": "a calculated one from the Materials Project"}, "ground_state": {"method": "r²SCAN+U", "program": "dft", "energy_above_hull_meV_per_atom": 3, "magnetic_order": "ferromagnetic"}, "notes_on_the_results": {"notes": ["The anisotropy is not settled, since spin–orbit coupling cants the spins or mixes the levels too strongly for second variation to hold. Second variation gives K = 5.70 MJ/m³, which isn't given as a value. Spin–orbit coupling is added to the collinear state by second variation. In r²SCAN the spin moments within atomic spheres are V1 1.42, V2 1.42, V3 0.95, O1 −0.06, O2 −0.08, O3 −0.06 μB. This calculation leaves out the U, so its moments and gap differ from the ground state's. The net spin moment gives μ₀M = 0.55 T. The finest k-mesh has 1,152 points, with 143 empty bands and a smearing of 0.1 eV."]}, "run_times": {"this_calculation": ["r²SCAN single point with force-theorem magnetic anisotropy, 3 runs (24 atoms, spin-polarised): from 52 s (72 k-points) to 3.6 min (144 k-points, 1,152-point k-mesh for the non-self-consistent bands) on 16 vCPUs (AMD EPYC), summing to 5.6 min.", "pymatgen, Ewald sums of magnetic dipoles: 2 s on 4 vCPUs (AMD EPYC).", "Together these used 89 vCPU-minutes."]}}